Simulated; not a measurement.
{"series": "ZrO2 with 2n Dy on cation sites and n anion vacancies, in a cell of 32 formula units, stress-free", "what_changes": "the number n", "about": "These values are gathered from the members' own records, and the series may have further members that aren't given here. A pair of members is compared in the methods that have both. The methods disagree on it if two put it in opposite orders, each by more than any stated margin, and it's otherwise too close to tell if one is within that margin. Signs are counted likewise. A percentage is null where the mean size is within the margin. Agreement between methods doesn't show that they're right.", "quantities": [{"quantity": "the monoclinic (P2₁/c) phase's energy over the polar phase's, in meV per formula unit", "methods_and_checks": ["DFT, from structures that the learned potential PET-MAD proposed. Each semilocal functional has its own relaxations, and any other method is a single point on those of r²SCAN+rVV10. The nearest checks against measurements follow, for r²SCAN+rVV10. The tetragonal phase's energy over the monoclinic's at 0 K, against the heats of that change in hot HfO2 and ZrO2: 28% too high on 2 values (mark 30%); the change is 98% off. This missed our marks. Whether the dopants with which one lab found a high remanent polarisation (Y, La, Sr, Ba, Nd, Sm and Er) favour polar over monoclinic HfO2, at 6.25%, more than those with a low one (Al, Ga, In, Mg, Co and Ni): 42 of 42 pairs go the right way. This met our marks. The order within either group wasn't tested. Which way HfO2's phases move with more Y, Sr, Ba, Mg or Ce, against experiment: 5 of 6 go the right way. This met our marks. The wrong one is Mg's."], "members": [{"member": "n = 0 (Zr32O64)", "r²SCAN+rVV10": -34.2, "r²SCAN": -50.4, "PBEsol": -52.7, "LDA": -39.5, "HSE06": -62.7, "RPA@r²SCAN": -39.3}, {"member": "n = 1 (Zr30Dy2O63)", "r²SCAN+rVV10": -24.9, "r²SCAN": -42.0, "PBEsol": -43.4, "LDA": -29.0, "HSE06": -55.6}, {"member": "n = 2 (Zr28Dy4O62)", "note": "Its own record lists a doubt. Of two searches for the stress-free polar phase, before any neutral vacancy was added, the less distorted cell was kept, which lay 15% of the way to another phase or variant. The other, at 28%, was 19 meV per formula unit lower in r²SCAN+rVV10.", "r²SCAN": -40.8, "PBEsol": -41.5, "LDA": -30.1, "HSE06": -51.9}, {"member": "n = 3 (Zr26Dy6O61)", "note": "The polar phase isn't kept in LDA. Its own record lists a doubt. The cell that is listed as the polar phase is strongly distorted, and lies 36% of the way to the tetragonal phase. Of two searches for the stress-free polar phase, before any neutral vacancy was added, the less distorted cell was kept, which lay 36% of the way to another phase or variant. The other, at 42%, was 10 meV per formula unit lower in r²SCAN+rVV10.", "r²SCAN": -23.5, "PBEsol": -21.6, "HSE06": -35.7}]}, {"quantity": "the tetragonal (P4₂/nmc) phase's energy over the polar phase's, in meV per formula unit", "methods_and_checks": ["DFT, from structures that the learned potential PET-MAD proposed. Each semilocal functional has its own relaxations, and any other method is a single point on those of r²SCAN+rVV10. The nearest checks against measurements follow, for r²SCAN+rVV10. The tetragonal phase's energy over the monoclinic's at 0 K, against the heats of that change in hot HfO2 and ZrO2: 28% too high on 2 values (mark 30%); the change is 98% off. This missed our marks. Whether the dopants with which one lab found a high remanent polarisation (Y, La, Sr, Ba, Nd, Sm and Er) favour polar over monoclinic HfO2, at 6.25%, more than those with a low one (Al, Ga, In, Mg, Co and Ni): 42 of 42 pairs go the right way. This met our marks. The order within either group wasn't tested. Which way HfO2's phases move with more Y, Sr, Ba, Mg or Ce, against experiment: 5 of 6 go the right way. This met our marks. The wrong one is Mg's."], "members": [{"member": "n = 0 (Zr32O64)", "r²SCAN+rVV10": 26.8, "r²SCAN": 30.4, "PBEsol": 26.0, "LDA": 10.1, "HSE06": 31.7, "RPA@r²SCAN": 24.3}, {"member": "n = 1 (Zr30Dy2O63)", "r²SCAN+rVV10": -3.1, "r²SCAN": 3.6, "PBEsol": -2.6, "LDA": -22.9, "HSE06": 4.2}, {"member": "n = 2 (Zr28Dy4O62)", "note": "Its own record lists a doubt. Of two searches for the stress-free polar phase, before any neutral vacancy was added, the less distorted cell was kept, which lay 15% of the way to another phase or variant. The other, at 28%, was 19 meV per formula unit lower in r²SCAN+rVV10.", "r²SCAN": -43.6, "PBEsol": -48.8, "LDA": -72.6, "HSE06": -42.6}, {"member": "n = 3 (Zr26Dy6O61)", "note": "The polar phase isn't kept in LDA. In r²SCAN+rVV10 the tetragonal cell is nearer to the cubic phase than to the tetragonal one. Its own record lists a doubt. The cell that is listed as the polar phase is strongly distorted, and lies 36% of the way to the tetragonal phase. Of two searches for the stress-free polar phase, before any neutral vacancy was added, the less distorted cell was kept, which lay 36% of the way to another phase or variant. The other, at 42%, was 10 meV per formula unit lower in r²SCAN+rVV10. Of the Hf and Zr that could have eight bonds in the tetragonal cell, fewer keep them in r²SCAN (43%) than in r²SCAN+rVV10 (80%). So that cell has distorted there, and part of the difference between the functionals is one of structure.", "PBEsol": -68.9, "HSE06": -64.7}]}, {"quantity": "the polar phase's gap, in eV", "methods_and_checks": ["DFT, from structures that the learned potential PET-MAD proposed. Each semilocal functional has its own relaxations, and any other method is a single point on those of r²SCAN+rVV10. The gap counts a defect's level. The nearest checks against measurements follow. The HSE06 gap, against a film of Hf0.5Zr0.5O2: 6% too high on 1 value (mark 10%). This met our marks."], "members": [{"member": "n = 0 (Zr32O64)", "r²SCAN+rVV10": 4.4, "r²SCAN": 4.4, "PBEsol": 3.87, "LDA": 3.9, "HSE06": 5.52, "G₀W₀@r²SCAN": 5.76}, {"member": "n = 1 (Zr30Dy2O63)", "r²SCAN+rVV10": 3.72, "r²SCAN": 3.79, "PBEsol": 3.33, "LDA": 3.3, "HSE06": 4.82}, {"member": "n = 2 (Zr28Dy4O62)", "note": "Its own record lists a doubt. Of two searches for the stress-free polar phase, before any neutral vacancy was added, the less distorted cell was kept, which lay 15% of the way to another phase or variant. The other, at 28%, was 19 meV per formula unit lower in r²SCAN+rVV10.", "r²SCAN+rVV10": 3.88, "r²SCAN": 3.94, "PBEsol": 3.46, "LDA": 3.45, "HSE06": 4.97}, {"member": "n = 3 (Zr26Dy6O61)", "note": "The polar phase isn't kept in LDA. Its own record lists a doubt. The cell that is listed as the polar phase is strongly distorted, and lies 36% of the way to the tetragonal phase. Of two searches for the stress-free polar phase, before any neutral vacancy was added, the less distorted cell was kept, which lay 36% of the way to another phase or variant. The other, at 42%, was 10 meV per formula unit lower in r²SCAN+rVV10.", "r²SCAN+rVV10": 3.9, "r²SCAN": 3.93, "PBEsol": 3.48, "HSE06": 5.01}], "agreement": {"margin": 0.03, "all methods": {"on_each_member's_sign": {"agree": 4, "disagree": 0}, "on_each_pair's_order": {"agree": 5, "disagree": 0, "too_close_to_tell": 1}}, "r²SCAN against r²SCAN+rVV10": {"on_each_member's_sign": {"agree": 4, "disagree": 0}, "on_each_pair's_order": {"agree": 5, "disagree": 0, "too_close_to_tell": 1}, "mean_difference": 0.04, "mean_absolute_difference_as_percent_of_the_mean_size": 1.0, "mean_absolute_difference_in_changes_between_members_as_percent_of_their_mean_size": 11.7}, "PBEsol against r²SCAN+rVV10": {"on_each_member's_sign": {"agree": 4, "disagree": 0}, "on_each_pair's_order": {"agree": 5, "disagree": 0, "too_close_to_tell": 1}, "mean_difference": -0.44, "mean_absolute_difference_as_percent_of_the_mean_size": 11.1, "mean_absolute_difference_in_changes_between_members_as_percent_of_their_mean_size": 20.4}, "HSE06 against r²SCAN+rVV10": {"on_each_member's_sign": {"agree": 4, "disagree": 0}, "on_each_pair's_order": {"agree": 5, "disagree": 0, "too_close_to_tell": 1}, "mean_difference": 1.1, "mean_absolute_difference_in_changes_between_members_as_percent_of_their_mean_size": 4.9}, "LDA against r²SCAN+rVV10": {"on_each_member's_sign": {"agree": 3, "disagree": 0}, "on_each_pair's_order": {"agree": 3, "disagree": 0}, "mean_difference": -0.45, "mean_absolute_difference_as_percent_of_the_mean_size": 11.3, "mean_absolute_difference_in_changes_between_members_as_percent_of_their_mean_size": 11.8}}}, {"quantity": "the barrier to uniform reversal by the tetragonal structure, in meV per formula unit", "methods_and_checks": ["DFT, from structures that the learned potential PET-MAD proposed. Each semilocal functional has its own relaxations, and any other method is a single point on those of r²SCAN+rVV10. A barrier is its top over the starting state, so it leaves out the larger climb from any lower structure on the way. Barriers have no measured values. The nearest checks against measurements follow, for r²SCAN+rVV10. The steepest slope of a uniform reversal's energy against its polarisation, on the route where it's least, against the coercive fields along c of (111) HfO2 films with Ce, Y or Zr: 7.7 times as large on 5 values (mark 50%). This missed our marks. Films switch by nuclei and moving walls."], "members": [{"member": "n = 0 (Zr32O64)", "r²SCAN+rVV10": 42.2, "r²SCAN": 40.8, "PBEsol": 41.5, "LDA": 39.0, "HSE06": 41.1, "RPA@r²SCAN": 45.6}, {"member": "n = 1 (Zr30Dy2O63)", "r²SCAN+rVV10": 31.6, "r²SCAN": 31.5, "PBEsol": 30.8, "LDA": 26.8, "HSE06": 31.6}, {"member": "n = 2 (Zr28Dy4O62)", "note": "No value, as the reversed state relaxed to a structure nearer to the tetragonal phase."}, {"member": "n = 3 (Zr26Dy6O61)", "note": "No value, as the reversed state relaxed to a structure nearer to the cubic phase."}], "agreement": {"margin": 2.0, "all methods": {"on_each_member's_sign": {"agree": 2, "disagree": 0}, "on_each_pair's_order": {"agree": 1, "disagree": 0}}, "r²SCAN against r²SCAN+rVV10": {"on_each_member's_sign": {"agree": 2, "disagree": 0}, "on_each_pair's_order": {"agree": 1, "disagree": 0}, "mean_difference": -0.75, "mean_absolute_difference_as_percent_of_the_mean_size": 2.0, "mean_absolute_difference_in_changes_between_members_as_percent_of_their_mean_size": 12.3}, "PBEsol against r²SCAN+rVV10": {"on_each_member's_sign": {"agree": 2, "disagree": 0}, "on_each_pair's_order": {"agree": 1, "disagree": 0}, "mean_difference": -0.75, "mean_absolute_difference_as_percent_of_the_mean_size": 2.0, "mean_absolute_difference_in_changes_between_members_as_percent_of_their_mean_size": 0.9}, "LDA against r²SCAN+rVV10": {"on_each_member's_sign": {"agree": 2, "disagree": 0}, "on_each_pair's_order": {"agree": 1, "disagree": 0}, "mean_difference": -4.0, "mean_absolute_difference_as_percent_of_the_mean_size": 10.8, "mean_absolute_difference_in_changes_between_members_as_percent_of_their_mean_size": 15.1}, "HSE06 against r²SCAN+rVV10": {"on_each_member's_sign": {"agree": 2, "disagree": 0}, "on_each_pair's_order": {"agree": 1, "disagree": 0}, "mean_difference": -0.55, "mean_absolute_difference_as_percent_of_the_mean_size": 1.5, "mean_absolute_difference_in_changes_between_members_as_percent_of_their_mean_size": 10.4}}}, {"quantity": "the barrier to uniform reversal across the cation planes, in meV per formula unit", "methods_and_checks": ["DFT, from structures that the learned potential PET-MAD proposed. Each semilocal functional has its own relaxations, and any other method is a single point on those of r²SCAN+rVV10. A barrier is its top over the starting state, so it leaves out the larger climb from any lower structure on the way. Barriers have no measured values. The nearest checks against measurements follow, for r²SCAN+rVV10. The steepest slope of a uniform reversal's energy against its polarisation, on the route where it's least, against the coercive fields along c of (111) HfO2 films with Ce, Y or Zr: 7.7 times as large on 5 values (mark 50%). This missed our marks. Films switch by nuclei and moving walls."], "members": [{"member": "n = 0 (Zr32O64)", "r²SCAN+rVV10": 129.1, "r²SCAN": 142.4, "PBEsol": 134.8, "LDA": 130.7, "HSE06": 163.8, "RPA@r²SCAN": 144.0}, {"member": "n = 1 (Zr30Dy2O63)", "r²SCAN+rVV10": 131.4, "r²SCAN": 143.1, "PBEsol": 134.9, "LDA": 132.8, "HSE06": 162.8}, {"member": "n = 2 (Zr28Dy4O62)", "note": "No value, as the reversed state relaxed to a structure nearer to the tetragonal phase."}, {"member": "n = 3 (Zr26Dy6O61)", "note": "No value, as the reversed state relaxed to a structure nearer to the cubic phase."}], "agreement": {"margin": 2.0, "all methods": {"on_each_member's_sign": {"agree": 2, "disagree": 0}, "on_each_pair's_order": {"agree": 0, "disagree": 0, "too_close_to_tell": 1}}, "r²SCAN against r²SCAN+rVV10": {"on_each_member's_sign": {"agree": 2, "disagree": 0}, "on_each_pair's_order": {"agree": 0, "disagree": 0, "too_close_to_tell": 1}, "mean_difference": 12.5, "mean_absolute_difference_as_percent_of_the_mean_size": 9.6, "mean_absolute_difference_in_changes_between_members_as_percent_of_their_mean_size": 69.6}, "PBEsol against r²SCAN+rVV10": {"on_each_member's_sign": {"agree": 2, "disagree": 0}, "on_each_pair's_order": {"agree": 0, "disagree": 0, "too_close_to_tell": 1}, "mean_difference": 4.6, "mean_absolute_difference_as_percent_of_the_mean_size": 3.5, "mean_absolute_difference_in_changes_between_members_as_percent_of_their_mean_size": 95.7}, "LDA against r²SCAN+rVV10": {"on_each_member's_sign": {"agree": 2, "disagree": 0}, "on_each_pair's_order": {"agree": 1, "disagree": 0}, "mean_difference": 1.5, "mean_absolute_difference_as_percent_of_the_mean_size": 1.2, "mean_absolute_difference_in_changes_between_members_as_percent_of_their_mean_size": 8.7}, "HSE06 against r²SCAN+rVV10": {"on_each_member's_sign": {"agree": 2, "disagree": 0}, "on_each_pair's_order": {"agree": 0, "disagree": 0, "too_close_to_tell": 1}, "mean_difference": 33.1, "mean_absolute_difference_as_percent_of_the_mean_size": 25.4, "mean_absolute_difference_in_changes_between_members_as_percent_of_their_mean_size": 143.5}}}, {"quantity": "the barrier on the lowest free path found, in meV per formula unit", "methods_and_checks": ["DFT, from structures that the learned potential PET-MAD proposed. Each semilocal functional has its own relaxations, and any other method is a single point on those of r²SCAN+rVV10. A barrier is its top over the starting state, so it leaves out the larger climb from any lower structure on the way. On a free path the rows of atoms needn't reverse in step, so its barrier depends on the cell's size. The main method is r²SCAN+rVV10. The other methods have only the saddle that is highest in the main one. Barriers have no measured values. The nearest checks against measurements follow, for r²SCAN+rVV10. The steepest slope of a uniform reversal's energy against its polarisation, on the route where it's least, against the coercive fields along c of (111) HfO2 films with Ce, Y or Zr: 7.7 times as large on 5 values (mark 50%). This missed our marks. Films switch by nuclei and moving walls."], "members": [{"member": "n = 0 (Zr32O64)", "note": "Its rows are in step at its top.", "r²SCAN+rVV10": 42.2, "r²SCAN": 40.8, "PBEsol": 41.6, "LDA": 38.3, "HSE06": 40.9}, {"member": "n = 1 (Zr30Dy2O63)", "r²SCAN+rVV10": 28.1, "r²SCAN": 28.3, "PBEsol": 27.4, "LDA": 23.1, "HSE06": 28.2}, {"member": "n = 2 (Zr28Dy4O62)", "note": "No value, for a reason that its own record gives."}, {"member": "n = 3 (Zr26Dy6O61)", "note": "No value, for a reason that its own record gives."}], "agreement": {"margin": 2.0, "all methods": {"on_each_member's_sign": {"agree": 2, "disagree": 0}, "on_each_pair's_order": {"agree": 1, "disagree": 0}}, "r²SCAN against r²SCAN+rVV10": {"on_each_member's_sign": {"agree": 2, "disagree": 0}, "on_each_pair's_order": {"agree": 1, "disagree": 0}, "mean_difference": -0.6, "mean_absolute_difference_as_percent_of_the_mean_size": 2.3, "mean_absolute_difference_in_changes_between_members_as_percent_of_their_mean_size": 11.3}, "PBEsol against r²SCAN+rVV10": {"on_each_member's_sign": {"agree": 2, "disagree": 0}, "on_each_pair's_order": {"agree": 1, "disagree": 0}, "mean_difference": -0.65, "mean_absolute_difference_as_percent_of_the_mean_size": 1.8, "mean_absolute_difference_in_changes_between_members_as_percent_of_their_mean_size": 0.7}, "LDA against r²SCAN+rVV10": {"on_each_member's_sign": {"agree": 2, "disagree": 0}, "on_each_pair's_order": {"agree": 1, "disagree": 0}, "mean_difference": -4.45, "mean_absolute_difference_as_percent_of_the_mean_size": 12.7, "mean_absolute_difference_in_changes_between_members_as_percent_of_their_mean_size": 7.8}, "HSE06 against r²SCAN+rVV10": {"on_each_member's_sign": {"agree": 2, "disagree": 0}, "on_each_pair's_order": {"agree": 1, "disagree": 0}, "mean_difference": -0.6, "mean_absolute_difference_as_percent_of_the_mean_size": 2.0, "mean_absolute_difference_in_changes_between_members_as_percent_of_their_mean_size": 9.9}}}, {"quantity": "the polarisation that reverses by the tetragonal structure, in μC/cm²", "methods_and_checks": ["DFT, from structures that the learned potential PET-MAD proposed. Each semilocal functional has its own relaxations, and any other method is a single point on those of r²SCAN+rVV10. The nearest checks against measurements follow, for r²SCAN+rVV10. The polarisation by the tetragonal route, against spontaneous ones inferred from Y-doped HfO2 films: 12% off on 3 values (mark 20%). This met our marks. That polarisation, against √3 times the remanent one of (111) HfO2 films with Ce, Y or Zr: 2.1 times as large on 5 values (mark 20%); the changes are 46% off; 2 of 2 go the right way. This missed our marks. A remanent value counts only the part of a film that is polar and switches."], "members": [{"member": "n = 0 (Zr32O64)", "r²SCAN": 51.7, "PBEsol": 54.5, "LDA": 56.4}, {"member": "n = 1 (Zr30Dy2O63)", "r²SCAN+rVV10": 48.0, "r²SCAN": 46.2, "PBEsol": 48.8, "LDA": 50.3}, {"member": "n = 2 (Zr28Dy4O62)", "note": "No value, as the reversed state relaxed to a structure nearer to the tetragonal phase."}, {"member": "n = 3 (Zr26Dy6O61)", "note": "No value, as the reversed state relaxed to a structure nearer to the cubic phase."}]}, {"quantity": "the polarisation that reverses across the cation planes, in μC/cm²", "methods_and_checks": ["DFT, from structures that the learned potential PET-MAD proposed. Each semilocal functional has its own relaxations, and any other method is a single point on those of r²SCAN+rVV10. The nearest checks against measurements follow, for r²SCAN+rVV10. The polarisation by the tetragonal route, against spontaneous ones inferred from Y-doped HfO2 films: 12% off on 3 values (mark 20%). This met our marks. That polarisation, against √3 times the remanent one of (111) HfO2 films with Ce, Y or Zr: 2.1 times as large on 5 values (mark 20%); the changes are 46% off; 2 of 2 go the right way. This missed our marks. A remanent value counts only the part of a film that is polar and switches."], "members": [{"member": "n = 0 (Zr32O64)", "r²SCAN+rVV10": 66.5, "r²SCAN": 67.8, "PBEsol": 66.2, "LDA": 66.1}, {"member": "n = 1 (Zr30Dy2O63)", "r²SCAN+rVV10": 66.5, "r²SCAN": 67.7, "LDA": 66.6}, {"member": "n = 2 (Zr28Dy4O62)", "note": "No value, as the reversed state relaxed to a structure nearer to the tetragonal phase."}, {"member": "n = 3 (Zr26Dy6O61)", "note": "No value, as the reversed state relaxed to a structure nearer to the cubic phase."}]}]}